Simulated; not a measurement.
{"formula": "CuMg2O3", "space_group": "Immm", "property": "orbital make-up of the electronic states", "method": {"name": "r²SCAN+U (U = 3 eV on Cu), with Löwdin's projections of the states", "program": "our DFT code", "known_error": "In our tests on eleven compounds of Cr to Ni, VASP's U, which acts on other orbitals than our DFT code's, gave the d states 1 to 9 points more of the valence edge, in one made the lowest empty state another band's, and moved the d states' centre up by up to 0.4 eV and the anion's p down by up to 0.6 in the five where those were compared, while another choice of orbitals often changes a share by 10 to 60% of itself."}, "notes": ["Our DFT code projects the states on free atoms' orbitals, made orthogonal by Löwdin's method, and our own script averages over energy, so counts and shares are approximate.", "A shell's centre is the mean energy of the middle 80% of its filled states, over all its element's atoms, and its marks are the means around their 10% and 90% points. Its count includes its share of the bonds, so a formally empty shell has one too.", "What a shell has below the lowest energy that is counted, as in the 2s bands of N, O and F, is left out, so its count can be short.", "Energies are from the valence-band top, and states are counted down to −12 eV. A shell may have gaps between its marks, so its centre is a mean and needn't be a level. Weight in a distant band can pull a mark far out, and the centre too.", "The U lowers the filled states of the shell that it acts on and raises the empty ones, so these figures depend on its size.", "The shares of the highest filled and the lowest empty state are means over any states that are degenerate with them. Those within 0.3 eV can differ, since a flatter band nearby can outweigh that state.", "The rest of the states lies in shells that aren't named, such as most elements' outer s, or in no orbital, as between the atoms. Most metals' empty p shells aren't projected on, so their neighbours' counts and shares take in part of that weight.", "The remaining notes are on the crystal's structure and ground state.", "In our tests on ten oxides and oxychlorides of divalent Cu, the gap in r²SCAN with a U missed measured ones by 0.4 eV on average, and was from 1.0 too narrow to 0.4 too wide.", "r²SCAN+U can choose the wrong magnetic order, or give one to a crystal that really has none."], "caution": "The crystal's structure or ground state is in some doubt; see the notes after the results.", "values": {"filled_shells": {"Cu 3d": {"electrons_per_atom": 9.2, "centre_eV": -3.93, "lower_mark_eV": -5.9, "upper_mark_eV": -1.6}, "O 2p": {"electrons_per_atom": 5.4, "centre_eV": -3.06, "lower_mark_eV": -5.5, "upper_mark_eV": -1.1}}, "shares_within_0.3_eV_of_the_valence_band_top_percent": {"O 2p": 66, "Cu 3d": 31, "the rest": 3}, "shares_within_0.3_eV_of_the_conduction_band_bottom_percent": {"Cu 3d": 66, "O 2p": 30, "the rest": 4}, "shares_of_the_highest_filled_state_percent": {"O 2p": 73, "Cu 3d": 26, "the rest": 1}, "shares_of_the_lowest_empty_state_percent": {"Cu 3d": 69, "O 2p": 24, "the rest": 6}}, "structure": {"cell": {"a": 3.038, "b": 4.06, "c": 9.089}, "sites": [["Cu", "2a", 0, 0, 0], ["Mg", "4i", 0, 0, 0.3325], ["O", "2d", 0.5, 0, 0.5], ["O", "4j", 0.5, 0, 0.1726]], "relaxed_in": "r²SCAN+U (U = 3 eV on Cu)", "starting_structure": "a calculated one from the Open Quantum Materials Database"}, "ground_state": {"method": "r²SCAN+U", "program": "our DFT code", "energy_above_hull_meV_per_atom": 66, "magnetic_order": "antiferromagnetic"}, "notes_on_the_results": {"notes": ["The remaining notes are on the crystal's structure and ground state.", "The electrons with a U may settle in several states, and this is the lowest that a search found in this cell."]}, "run_times": {"this_property": ["Our DFT code, r²SCAN+U single point with density of states (12 atoms, 9×9×9 k-mesh, 19×19×19 k-mesh for the density of states, spin-polarised): 2.0 min on 16 vCPUs (AMD EPYC)."]}}